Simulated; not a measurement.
{"formula": "AgMoTeO6", "space_group": "P-31c", "property": "dielectric response", "method": {"name": "r²SCAN finite displacements for the vibrations and the Born charges, by forces and Berry phases, and HSE06 perturbation theory for the electronic permittivity, at 0 K, in its magnetic order and averaged over that order's domains", "program": "dft", "known_error": "In our tests of this method on magnetic insulators in which HSE06 gave a value, most of them with a U, the electronic permittivity was typically 5% from the measured one (12 crystals, whose mean errors reached 10%), and the static one typically 7% (15, many measured at room temperature, whose mean errors reached 21%), but no tested crystal had a moment on a 4d or 5d metal."}, "notes": ["Perturbation theory here doesn't take r²SCAN with spin, so the electronic permittivity is HSE06's, on the same structure.", "The indices and the reflectance, at normal incidence, hold well below the gap and above the vibrations, and the polarisability is by Clausius and Mossotti's relation. A single permittivity is a mean over directions, and the single index and the reflectance follow from the mean electronic permittivity. The principal indices are listed lowest first, and the birefringence is their spread.", "Tensors have x along a and y in the plane of a and b, and a Born tensor is that of the atom at its site's listed position, with a row for each direction of the field.", "The listed frequencies are harmonic, at Γ and transverse, with each degenerate set given once. Stability away from Γ wasn't calculated.", "The values leave out spin–orbit coupling.", "The remaining notes are on the crystal's structure and ground state.", "r²SCAN can choose the wrong magnetic order, or give one to a crystal that really has none."], "caution": "Some of these results are doubtful; see the notes after them.", "values": {"static_permittivity": 13.3, "electronic_permittivity": 5.09, "ionic_permittivity": 8.21, "refractive_index": 2.26, "principal_refractive_indices": [1.915, 2.408, 2.408], "birefringence": 0.492, "reflectance_below_the_gap": 0.149, "electronic_polarisability_Å3_per_formula_unit": 16.7, "static_permittivity_tensor": [[16.3, 0, 0], [0, 16.3, 0], [0, 0, 7.31]], "electronic_permittivity_tensor": [[5.8, 0, 0], [0, 5.8, 0], [0, 0, 3.67]], "born_charges_e": [{"site": "Ag", "mean": 1.4, "tensor": [[1.4, -0.08, 0], [0.08, 1.4, 0], [0, 0, 1.41]]}, {"site": "Mo", "mean": 5.14, "tensor": [[5.77, 0, 0], [0, 5.77, 0], [0, 0, 3.88]]}, {"site": "Te", "mean": 5.07, "tensor": [[6.48, 0, 0], [0, 6.48, 0], [0, 0, 2.25]]}, {"site": "O", "mean": -1.94, "tensor": [[-2.77, -0.69, 0.93], [-0.29, -1.78, 0.03], [0.6, -0.13, -1.26]]}], "infrared_active_frequencies_cm-1": [69, 80, 82, 111, 162, 237, 304, 317, 412, 505, 525, 536, 601, 657], "permittivity_that_each_adds": [0.0, 0.83, 1.17, 0.03, 0.22, 0.0, 0.94, 1.88, 2.31, 0.14, 0.0, 0.34, 0.34, 0.0], "other_optical_frequencies_cm-1": [28, 80, 87, 105, 180, 250, 251, 265, 309, 317, 418, 495, 520, 534, 544, 546, 653, 663, 667, 673], "highest_polar_longitudinal_frequency_cm-1": 680}, "structure": {"cell": {"a": 5.282, "c": 10.011}, "sites": [["Ag", "2b", 0, 0, 0], ["Mo", "2c", "1/3", "2/3", 0.25], ["Te", "2d", "2/3", "1/3", 0.25], ["O", "12i", 0.0016, 0.391, 0.6415]], "relaxed_in": "r²SCAN", "starting_structure": "a calculated one from the Alexandria database"}, "ground_state": {"method": "r²SCAN", "program": "dft", "energy_above_hull_meV_per_atom": 118, "magnetic_order": "antiferromagnetic", "kind_of_order_is_decided_in_this_method": false}, "notes_on_the_results": {"notes": ["Of the 8.21 that the ions add to the mean permittivity, 2.31 comes from the vibration at 412 cm⁻¹ (kinetic energy 92% O), 1.88 from that at 317 cm⁻¹ (52% O and 46% Mo) and 1.17 from that at 82 cm⁻¹ (75% Ag and 10% Te). The lowest vibration that adds 0.1 or more is at 80 cm⁻¹ (71% Ag, 18% Te and 10% O), and adds 0.83. The polar vibrations' mean frequency, weighted by what each adds and taken over inverse squares, is 151 cm⁻¹.", "The lowest optical vibration's kinetic energy is 40% Te, 31% O and 29% Mo, and the highest one's 74% O, 16% Mo and 10% Te.", "Where the gap without exact exchange is narrow or closed, as it is here, HSE06's electronic permittivity can be far off.", "Whether it has a gap depends on its magnetic state, since it is a metal in at least one other that was tried.", "The structure's symmetry forbids piezoelectricity.", "For comparison, the crystal was relaxed again and calculated wholly in PBEsol, with a U of 4.38 eV on Mo. Its volume there is 1.3% smaller. Its gap on the k-mesh is then 1.04 eV. That gives a mean electronic permittivity of 6.68 and a static one of 15.2, with the lowest vibration at 22 cm⁻¹. That relaxation, and any run in PBEsol with phonons or Berry phases, count in this record's times, but not in its values.", "The remaining notes are on the crystal's structure and ground state.", "The magnetic order is undecided, since the states that were compared may fill their orbitals differently.", "In its magnetic order, a distortion shifts atoms by up to 0.02 Å, which is averaged out in the structure that is given.", "Without a U, the gap in r²SCAN of a compound with moments on an open d shell can be several times too narrow."]}, "run_times": {"this_property": ["r²SCAN finite-difference Γ-point phonons with their ground state (36 atoms, 90 k-points, spin-polarised): 47 min on 16 vCPUs (Intel Xeon).", "r²SCAN single point with Berry-phase polarisation, 28 runs (36 atoms, 112 k-points, spin-polarised): 60 s to 3.8 min each on 16 vCPUs, summing to 67 min.", "HSE06 single point (36 atoms, 16 k-points, spin-polarised): 1.8 min on 16 vCPUs (Intel Xeon).", "HSE06 DFPT permittivity and Born charges with their ground state (36 atoms, 16 k-points, further k-points of its own for the field's response, spin-polarised): 23 min on 32 vCPUs (Intel Xeon).", "PBEsol+U single point, 2 runs (36 atoms, 24 k-points, spin-polarised): 34 to 43 s each on 4 vCPUs (Intel Xeon).", "PBEsol+U single point (36 atoms, 90 k-points, spin-polarised): 22 s on 16 vCPUs (Intel Xeon).", "PBEsol+U search for the lowest filling of the orbitals (36 atoms, 6 k-points, spin-polarised, light settings): 4.9 min on 4 vCPUs (Intel Xeon).", "PBEsol+U relaxation (36 atoms, 24 k-points, spin-polarised, 8 steps): 41 s on 16 vCPUs (Intel Xeon).", "PBEsol+U single point with band energies, 3 runs (36 atoms, 90 k-points, spin-polarised): from 22 s (bands at 25 k-points) to 97 s (bands at 74 k-points) on 16 vCPUs, summing to 2.6 min.", "PBEsol+U DFPT Γ-point phonons, permittivity and Born charges with their ground state (36 atoms, 54 k-points, further k-points of its own for the field's response, spin-polarised): 14 min on 16 vCPUs (Intel Xeon).", "Together these used 48 vCPU-hours."]}}